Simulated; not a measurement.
{"formula": "Ba2Sr(BO3)2", "space_group": "R-3m", "property": "relaxed structure and formation energy", "method": {"name": "r²SCAN", "program": "dft", "known_error": "On oxides and halides in our tests, it missed measured formation enthalpies by 0.07 eV per atom and volumes by 1% on average. Its competing phases and elements may have used one too. Put on one zero, their energies agreed within 0.13 meV per atom in nine of ten, but about one magnetic run in fifty ended in another state."}, "notes": ["A learned potential took the relaxation's first steps, and DFT finished it. No distortion of lower symmetry was looked for, except any that an order of spins or orbitals brings, so the crystal may be unstable against one.", "The hull is built from a list of measured and predicted phases of these elements, in the same method. Most of those were relaxed by a learned potential and then loosely by DFT, which in a few left the potential's cell as it was.", "The formation energy is relative to bcc Ba, fcc Sr (ferromagnetic in r²SCAN, unlike the real metal; the moments lower that metal by about 8 meV per Sr atom), α-rhombohedral B and O₂ molecules.", "The gap in r²SCAN is typically 20 to 30% too narrow, by our tests."], "structure": {"cell": {"a": 5.517, "c": 18.761}, "sites": [["Ba", "6c", 0, 0, 0.2111], ["Sr", "3a", 0, 0, 0], ["B", "6c", 0, 0, 0.4231], ["O", "18h", 0.1449, 0.8551, 0.5771]], "relaxed_in": "r²SCAN", "before_relaxation": {"source": "a calculated one from the Open Quantum Materials Database", "space_group": "R-3m", "cell": {"a": 5.559, "c": 17.898}, "sites": [["Ba", "6c", 0, 0, 0.2153], ["Sr", "3a", 0, 0, 0], ["B", "6c", 0, 0, 0.4226], ["O", "18h", 0.1442, 0.8558, 0.5779]]}}, "values": {"formation_energy_eV_per_atom": -3.045, "energy_above_hull_meV_per_atom": 7, "cohesive_energy_eV_per_atom": 6.25, "band_gap_eV": 4.17, "gap_is_direct": true, "least_direct_gap_eV": 4.17, "density_g_per_cm3": 4.83, "volume_Å3_per_atom": 14.99, "magnetic_order": "none", "dimensions_of_bonding": 3, "is_polar": false, "nearest_neighbours_Å": {"B–O": 1.38, "Sr–O": 2.46, "Ba–O": 2.83}, "neighbours": {"Ba": "9 O (6 at 2.83 and 3 at 2.91 Å)", "Sr": "6 O at 2.46 Å [SrO₆ octahedron, angles 79 to 101°]", "B": "3 O at 1.38 Å", "O": "1 B at 1.38 Å, 1 Sr at 2.46 Å and 3 Ba (2 at 2.83 and 1 at 2.91 Å)"}, "shortest_distances_of_other_pairs_Å": {"Ba–B": 3.24, "Ba–Ba": 3.6, "Ba–Sr": 3.92}, "lowest_mixture_of_other_formulas": [{"formula": "Ba3(BO3)2", "space_group": "C2/c", "share_of_atoms": 0.667, "formation_energy_eV_per_atom": -3.026, "structure_is_from": "our own calculations"}, {"formula": "Sr3(BO3)2", "space_group": "R-3c", "share_of_atoms": 0.333, "formation_energy_eV_per_atom": -3.097, "structure_is_from": "the Materials Project"}], "energy_above_that_mixture_meV_per_atom": 5}, "notes_on_the_results": {"notes": ["Through its 9 O, Ba shares faces with 3 Ba and 1 Sr, edges with 3 Sr and 3 B, and corners with 6 Ba and 3 B. Through its 6 O, Sr shares faces with 2 Ba, edges with 6 Ba, and corners with 6 B. Through its 3 O, B shares edges with 3 Ba, and corners with 3 Ba and 3 Sr.", "The crystal lies 7 meV per atom above another structure of this formula, one from OQMD in space group C2/m. That structure has a formation energy of −3.052 eV per atom and 14.7 Å³ per atom, and is listed with 11 atoms in its primitive cell. On its own mesh of k-points, that structure's gap is 4.2 eV in r²SCAN.", "No moments survive from a start with parallel spins.", "The band gap is direct, at Γ."]}, "run_times": {"relaxation_and_ground_state": ["The learned potential PET-MAD, first guess at the structure, which DFT may not use (11 atoms): 17 s on 4 vCPUs (AMD EPYC).", "r²SCAN single point, 2 runs (11 atoms): 9 s (4×4×4 k-mesh, spin-polarised) and 11 s (245 k-points) on 4 vCPUs (AMD EPYC).", "r²SCAN relaxation (11 atoms, 4×4×4 k-mesh, 6 steps): 13 s on 4 vCPUs (AMD EPYC).", "r²SCAN single point with band energies, 2 runs (11 atoms, 4×4×4 k-mesh): 7 s (bands at 3 k-points) and 14 s (bands at 50 k-points) on 4 vCPUs (AMD EPYC).", "Together these used 4.7 vCPU-minutes."]}}